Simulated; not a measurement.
{"formula": "CdGa2Te4", "space_group": "I-4", "property": "surface energy and band edges", "of": {"face": "(1 0 1)", "terminations": ["Te, with Cd at 0.75 Å beneath it as cut", "Te, with Ga at 0.60 Å beneath it as cut"]}, "method": {"name": "r²SCAN+rVV10 on a slab", "program": "dft"}, "notes": ["The cut breaks 2.4 Cd–Te (2.82 Å) and 2.4 Ga–Te (2.63 Å) bonds per nm², for the two new faces together.", "The slab's two sides differ, so its energy and stress are their means, and any pair of numbers is in the order of the terminations.", "The slab is bare and stoichiometric. A learned potential (PET-OMat) chose its cut.", "The values leave out spin–orbit coupling.", "The remaining notes are on the crystal's structure and ground state.", "The gap in r²SCAN+rVV10 is typically 20 to 30% too narrow, by our tests.", "With spin–orbit coupling a gap in r²SCAN+rVV10 is usually too narrow, so it needn't be nearer the real one than the gap without."], "caution": "Some of these results are doubtful; see the notes after them.", "structure": {"cell": {"a": 6.166, "c": 11.767}, "sites": [["Cd", "2a", 0, 0, 0], ["Ga", "2b", 0, 0, 0.5], ["Ga", "2c", 0, 0.5, 0.25], ["Te", "8g", 0.2238, 0.2481, 0.6386]], "relaxed_in": "r²SCAN+rVV10", "starting_structure": "a measured one from the Crystallography Open Database", "slab": {"atoms": 28, "thickness_A": 21.8, "surface_cell": {"a": 6.17, "b": 7.32, "gamma": 114.9}}}, "values": {"mean_surface_energy_J_per_m2": null, "ionisation_energy_eV": null, "electron_affinity_eV": null}, "ground_state": {"method": "r²SCAN+rVV10", "program": "dft", "energy_above_hull_meV_per_atom": 0, "magnetic_order": "none"}, "notes_on_the_results": {"notes": ["As cut, the slab has an electric field inside, from a polar cut or from charge that passes between its sides, and it wasn't relaxed. Another termination of this face needn't have one. Such a field tilts a slab's levels, and makes its energy depend on its thickness. So its figures are unreliable, and none is given as a value."], "on_the_method": {"known_error": "None applies, since it gives no value."}}, "run_times": {"this_property": ["The learned potential PET-OMat, first guess at the structure, which DFT may not use (7 atoms): 7 s on 4 vCPUs (AMD EPYC).", "The learned potential PET-OMat, screening and relaxations of candidate slabs, 4 runs (at most 128 atoms): from 66 s (1 face) to 4.0 min (13 faces) on 16 vCPUs, summing to 8.0 min.", "r²SCAN+rVV10 single point, 26 runs: from 11 s (14 atoms, 40 k-points) to 3.1 min (56 atoms, 45 k-points, cell with vacuum) on 16 vCPUs (AMD EPYC), summing to 31 min.", "r²SCAN+rVV10 single point, 4 runs: from 10 s (7 atoms, 54 k-points) to 23 s (14 atoms, 45 k-points) on 4 vCPUs (AMD EPYC), summing to 62 s.", "r²SCAN+rVV10 single point, 2 runs (7 atoms): 40 s (64 k-points) and 2.1 min (960 k-points) on 4 vCPUs.", "r²SCAN+rVV10 relaxation in a fixed cell, 4 runs (cell with vacuum): from 81 s (56 atoms, 4 k-points, 9 steps) to 3.3 min (84 atoms, 4 k-points, 9 steps) on 16 vCPUs (AMD EPYC), summing to 8.4 min.", "r²SCAN+rVV10 single point with band energies, 2 runs (cell with vacuum): 3.6 min (56 atoms, 15 k-points, bands at 17 k-points) and 5.5 min (84 atoms, 6 k-points, bands at 14 k-points) on 16 vCPUs (AMD EPYC).", "r²SCAN+rVV10 single point with band energies, 2 runs (7 atoms, bands at 1 k-point): 6 s (32 k-points) and 8 s (4×4×4 k-mesh) on 4 vCPUs (AMD EPYC).", "HSE06 single point with band energies (7 atoms, 4×4×4 k-mesh, bands at 1 k-point): 20 s on 16 vCPUs (AMD EPYC 9R45).", "HSE06 single point, 2 runs (cell with vacuum): 3.7 min (56 atoms, 4 k-points) and 4.5 min (42 atoms, 6 k-points) on 16 vCPUs (AMD EPYC).", "Together these used 18 vCPU-hours.", "These runs were for 8 cuts of its faces together."]}}